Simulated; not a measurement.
{"formula": "SrCaNF", "space_group": "R3m", "property": "point defect", "of": {"defect": "N vacancy"}, "method": {"name": "HSE06 supercell at one k-point, with the atoms held where r²SCAN left them after a search in PBEsol, and corrected for its size", "program": "VASP 6.6.1, with our DFT code for the band gap and the permittivities, and pydefect 0.10.1 for the correction", "known_error": "Seven anion vacancies' levels were 0.5 eV from measured ones on average."}, "notes": ["Charges from +3 to +1 were calculated, in a supercell of 48 atoms whose images lie 9.6 Å apart. There, at one mean-value k-point, away from Γ, VASP relaxed five defect structures with PBEsol, and then, with r²SCAN, the best at each charge that the defect held. A relaxation stops, often at its first step in the second functional, once it is predicted to gain under 4 meV more in the first or 8 meV in the second, and that gain is counted. One that runs out of steps may have up to 50 meV left. The size correction (after Kumagai and Oba) uses a static permittivity of 12 to 22 by axis.", "The remaining notes are on the crystal's structure and ground state.", "The gap in r²SCAN is typically 20 to 30% too narrow, by our tests."], "caution": "Some of these results are doubtful; see the notes after them.", "structure": {"cell": {"a": 3.644, "c": 17.791}, "sites": [["Sr", "3a", 0, 0, 0], ["Ca", "3a", 0, 0, 0.4805], ["N", "3a", 0, 0, 0.7462], ["F", "3a", 0, 0, 0.2378]], "relaxed_in": "r²SCAN", "starting_structure": "a calculated one from the Open Quantum Materials Database"}, "values": {"host_band_gap_eV": 2.85, "stable_charges": [3, 2, 1, 0], "further_charges_may_be_stable": true, "transition_levels": [{"charges": "+3/+2", "above_valence_band_eV": 0.29, "below_conduction_band_eV": 2.56}, {"charges": "+2/+1", "above_valence_band_eV": 1.43, "below_conduction_band_eV": 1.42}, {"charges": "+1/0", "above_valence_band_eV": 2.83, "below_conduction_band_eV": 0.02, "kind": "shallow donor"}]}, "ground_state": {"method": "r²SCAN", "program": "our DFT code", "energy_above_hull_meV_per_atom": 21, "magnetic_order": "none"}, "notes_on_the_results": {"notes": ["VASP then ran HSE06 on three of the defect's structures and on the perfect cell, with the atoms held. Those are the states that were stable in r²SCAN or might become so, and the hybrid hasn't tested any other charge. The valence-band top is the perfect cell's highest level, moved by r²SCAN's step from its k-point to the true top, and the gap of 2.9 eV is HSE06's by our DFT code.", "As the Fermi level rises through the gap, the defect's charge goes from +3 to +2, then +1, then 0. (+3/+2) lies 0.29 eV above the valence-band top and 2.56 eV below the conduction-band bottom. (+2/+1) lies 1.43 eV above the valence-band top and 1.42 eV below the conduction-band bottom. (+1/0) is shallow: no supercell had that charge, and a hydrogen-like model with a calculated band mass of 0.43 free-electron masses binds it by roughly 0.018 eV. No negative state was found to be stable in the gap.", "Counting from the valence-band top, the study from r²SCAN's energies, in the same gap, has (+3/+2) at 0.35 eV; (+2/+1) at 1.53 eV; (+1/0) shallow, about 0.018 eV from the conduction-band bottom by a hydrogen-like model.", "At a charge of +3, its 3 nearest Ca (at first 2.42 Å away) move about 0.3 Å outwards, and its 3 nearest Sr (at first 2.54 Å away) move about 0.2 Å outwards. At a charge of +2, with one unpaired electron and 74% of the atoms' spin on three Sr, three Ca and two N, its 3 nearest Ca (at first 2.42 Å away) move about 0.25 Å outwards, and its 3 nearest Sr (at first 2.54 Å away) move about 0.15 Å outwards. At a charge of +1, its 3 nearest Ca (at first 2.42 Å away) move about 0.15 Å outwards, and its 3 nearest Sr (at first 2.54 Å away) move about 0.1 Å outwards.", "No run was made at a charge of 0, so a deeper state there isn't ruled out. No run was made at a negative charge, since the search stops where PBEsol shows no level of the defect's own for more electrons, so such a state isn't ruled out. That near the valence-band top, and at so high a charge, (+3/+2) may not lie in the gap at all, given the error of the correction for the cell's size. No search was made for a distortion that traps its electron on the host's atoms, and one so light is taken to stay free.", "The study in r²SCAN has these doubts, which the hybrid hasn't tested. With the Fermi level at the valence-band top, F on N's site and a distant vacancy of F together cost 1.1 eV less, so there this vacancy may turn into such a pair.", "A shallow level's depth isn't the hybrid's own, since the model takes its mass and permittivity from the study in r²SCAN. In the study in r²SCAN, the last hole at a charge of +3 is bound hardly more deeply, if at all, than one that traps itself in the perfect crystal, which gains 0.49 eV with its self-interaction avoided. So it may belong or pass to the host, and that charge may not be stable. HSE06 often makes so wide a gap too narrow, by a few tenths of an eV or, in the widest, by over 2 eV, so levels may lie further from one edge or both than is given, and one just inside the true gap may be missed."]}, "run_times": {"this_property": ["Our DFT code, r²SCAN single point (4 atoms, 196 k-points): 6 s on 4 vCPUs (Intel Xeon).", "Our DFT code, HSE06 single point with band energies (4 atoms, 196 k-points, bands at 2 k-points): 16 s on 16 vCPUs (AMD EPYC).", "Our DFT code, r²SCAN single point with band energies (4 atoms, 256 k-points, bands at 4 k-points): 6 s on 4 vCPUs (Intel Xeon).", "Our DFT code, r²SCAN DFPT Γ-point phonons, permittivity and Born charges with their ground state (4 atoms, 242 k-points, further k-points of its own for the field's response): 27 s on 4 vCPUs (Intel Xeon).", "pydefect, finite-size charge corrections, 11 runs: 1 to 2 s each on 4 vCPUs (AMD EPYC), summing to 12 s.", "Its runs, timed or not, include those on the perfect crystal, and the semilocal search for the defect's structures."]}}